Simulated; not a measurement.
{"formula": "C7H5Br2NO", "space_group": "P2_12_12_1", "property": "Bader charges", "method": {"name": "r²SCAN+rVV10, with Bader's analysis of the density", "program": "our DFT code", "known_error": "In our tests on over 100 crystals, our DFT code's and VASP's mean charges of an element differed by 0.01 e in the median, and by about 0.3 e at most, in perchlorates, where our DFT code's match a calculation with all the electrons."}, "notes": ["Sites are numbered by element in the order of the structure's list, and are given only where an element's atoms differ by 0.05 e or more.", "A Bader charge is not an oxidation state: in a salt it's usually smaller, and in an alloy it also counts how the atoms share the space.", "Our own script averages the atoms' charges, and gives any maximum of the density on a bond between two like atoms of a non-metal or metalloid to those atoms.", "The remaining notes are on the crystal's structure and ground state.", "In a crystal of molecules, the gap in r²SCAN+rVV10 was typically 35 to 45% narrower than by G₀W₀ in our tests."], "structure": {"cell": {"a": 4.229, "b": 13.588, "c": 14.11}, "sites": [["C", "4a", 0.0336, 0.0818, 0.4553], ["C", "4a", 0.093, 0.9507, 0.567], ["C", "4a", 0.0763, 0.5038, 0.8659], ["C", "4a", 0.1389, 0.6356, 0.979], ["C", "4a", 0.1554, 0.9887, 0.4768], ["C", "4a", 0.1823, 0.8832, 0.3403], ["C", "4a", 0.1912, 0.5964, 0.8895], ["H", "4a", 0.069, 0.5694, 0.591], ["H", "4a", 0.1212, 0.4727, 0.7965], ["H", "4a", 0.1771, 0.3623, 0.337], ["H", "4a", 0.1524, 0.1546, 0.7927], ["H", "4a", 0.2318, 0.7072, 0.998], ["O", "4a", 0.1065, 0.3784, 0.1694], ["N", "4a", 0.1724, 0.0658, 0.909], ["Br", "4a", 0.107, 0.1359, 0.3335], ["Br", "4a", 0.2374, 0.823, 0.5976]], "relaxed_in": "r²SCAN+rVV10", "starting_structure": "a measured one from the Crystallography Open Database"}, "values": {"mean_charges_e": {"C": 0.26, "H": 0.18, "O": -1.26, "N": -1.35, "Br": -0.04}, "charges_of_unlike_sites_e": {"C1": -0.11, "C2": -0.1, "C3": 0.02, "C4": 0.01, "C5": 0.47, "C6": 1.53, "C7": -0.02, "H1": 0.51, "H2": 0.1, "H3": 0.1, "H4": 0.1, "H5": 0.07}, "mean_basin_volumes_Å3": {"C": 10.2, "H": 5.7, "O": 16.8, "N": 13.1, "Br": 35.5}}, "ground_state": {"method": "r²SCAN+rVV10", "program": "our DFT code", "energy_above_hull_meV_per_atom": 292, "magnetic_order": "none"}, "run_times": {"this_property": ["Our DFT code, r²SCAN+rVV10 single point with Bader charges (64 atoms, 48 k-points): 46 s on 16 vCPUs (Intel Xeon)."]}}